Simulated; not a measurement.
{"formula": "CaNi4Zn", "space_group": "P-6m2", "property": "relaxed structure and formation energy", "method": {"name": "r²SCAN", "program": "dft", "known_error": "On magnetic metals in our tests, it missed measured formation enthalpies by 0.08 eV per atom and volumes by 2% on average. Its competing phases and elements may have used one too. Put on one zero, their energies agreed within 0.13 meV per atom in nine of ten, but about one magnetic run in fifty ended in another state."}, "notes": ["A learned potential took the relaxation's first steps, and DFT finished it. No distortion of lower symmetry was looked for, except any that an order of spins or orbitals brings, so the crystal may be unstable against one.", "The hull is built from a list of measured and predicted phases of these elements, in the same method. Most of those were relaxed by a learned potential and then loosely by DFT, which in a few left the potential's cell as it was.", "In our tests the cohesive energies of 22 transition metals missed by 0.4 eV per atom on average, and a compound carries its elements' errors in proportion.", "The states at the Fermi level are averaged over about 0.1 eV.", "A label such as Ni1 counts that element's sites, in the structure's order.", "The formation energy is relative to fcc Ca, ferromagnetic fcc Ni and hcp Zn."], "caution": "Some of these results are doubtful; see the notes after them.", "structure": {"cell": {"a": 4.966, "c": 3.898}, "sites": [["Ca", "1a", 0, 0, 0], ["Ni", "1c", "1/3", "2/3", 0], ["Ni", "3k", 0.498, 0.502, 0.5], ["Zn", "1e", "2/3", "1/3", 0]], "relaxed_in": "r²SCAN", "before_relaxation": {"source": "a calculated one, made by putting other elements into a structure from the Materials Project or the Crystallography Open Database and relaxing it with the learned potential PET-OMat", "space_group": "P-6m2", "cell": {"a": 4.993, "c": 3.948}, "sites": [["Ca", "1a", 0, 0, 0], ["Ni", "1c", "1/3", "2/3", 0], ["Ni", "3k", 0.4976, 0.5024, 0.5], ["Zn", "1e", "2/3", "1/3", 0]]}}, "values": {"formation_energy_eV_per_atom": -0.166, "energy_above_hull_meV_per_atom": 0, "cohesive_energy_eV_per_atom": 3.86, "band_gap_eV": 0.0, "states_at_fermi_level_per_eV_per_atom": 0.96, "unenhanced_sommerfeld_coefficient_mJ_per_K2_per_mol_of_atoms": 2.26, "density_g_per_cm3": 6.79, "volume_Å3_per_atom": 13.88, "magnetic_order": "ferromagnetic", "kind_of_order_is_decided_in_this_method": true, "net_moment_μB_per_formula_unit": 1.17, "dimensions_of_bonding": 3, "is_polar": false, "nearest_neighbours_Å": {"Ni–Ni": 2.41, "Ni–Zn": 2.43, "Ca–Zn": 2.87}, "neighbours": {"Ca": "3 Zn at 2.87 Å and 15 Ni (3 at 2.87 and 12 at 3.16 Å)", "Ni1": "6 Ni at 2.41 Å, 3 Zn at 2.87 Å and 3 Ca at 2.87 Å", "Ni2": "6 Ni (2 at 2.41, 2 at 2.45 and 2 at 2.51 Å), 2 Zn at 2.43 Å and 4 Ca at 3.16 Å [icosahedron]", "Zn": "9 Ni (6 at 2.43 and 3 at 2.87 Å) and 3 Ca at 2.87 Å"}, "shortest_distances_of_other_pairs_Å": {"Ca–Ca": 3.9, "Zn–Zn": 3.9}, "lowest_mixture_of_other_formulas": [{"formula": "CaNi3Zn2", "space_group": "P6/mmm", "share_of_atoms": 0.5, "formation_energy_eV_per_atom": -0.251, "structure_is_from": "OQMD"}, {"formula": "Ca2Ni7", "space_group": "R-3m", "share_of_atoms": 0.375, "formation_energy_eV_per_atom": -0.105, "structure_is_from": "the Materials Project"}, {"formula": "Ni", "share_of_atoms": 0.125}], "energy_above_that_mixture_meV_per_atom": -1}, "notes_on_the_results": {"notes": ["Learned potentials relaxed some other structures of this formula and put them higher, and DFT didn't calculate them. The nearest is in space group F-43m, and is estimated to lie about 70 meV per atom higher.", "The relaxed crystal is itself among the listed phases, one built by analogy with a form of LaNi₄Zn.", "DFT often gives a metal weak moments that the real one lacks, so this one's may not be real."]}, "run_times": {"relaxation_and_ground_state": ["The learned potential PET-OMat, first guess at the structure, which DFT may not use (6 atoms): 6 s on 4 vCPUs (Intel Xeon).", "r²SCAN single point, 7 runs: from 12 s (6 atoms, 640 k-points, light settings) to 40 s (12 atoms, 320 k-points, spin-polarised, light settings) on 4 vCPUs (AMD EPYC), summing to 2.4 min.", "r²SCAN single point, 7 runs (12 atoms, spin-polarised): from 15 s (320 k-points, light settings) to 35 s (650 k-points) on 16 vCPUs (AMD EPYC), summing to 2.7 min.", "r²SCAN relaxation, 2 runs (spin-polarised): 12 s (6 atoms, 640 k-points, 4 steps) and 32 s (12 atoms, 252 k-points, 6 steps) on 16 vCPUs (AMD EPYC).", "r²SCAN relaxation (6 atoms, 640 k-points, 6 steps): 20 s on 4 vCPUs (AMD EPYC).", "r²SCAN single point, 2 runs (6 atoms, 640 k-points, spin-polarised, light settings): 39 to 68 s each on 4 vCPUs (AMD EPYC).", "r²SCAN single point with band energies (6 atoms, 1,300 k-points, bands at 213 k-points, spin-polarised): 17 s on 16 vCPUs (AMD EPYC).", "Together these used 78 vCPU-minutes."]}}